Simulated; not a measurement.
{"formula": "RbYMgTe3", "space_group": "Cmcm", "property": "electric field gradients and quadrupole couplings", "method": {"name": "r²SCAN+rVV10", "program": "dft", "known_error": "In our tests on 74 crystals, 83 quadrupole couplings of various elements lay typically 10% from the measured ones, and within 25% four times in five, though small ones can be far off."}, "notes": ["The gradients are for atoms at rest. Vzz is the tensor's principal value of largest size. A coupling is the size of eQVzz/h, for the isotope's tabulated quadrupole moment Q (Stone, IAEA, INDC(NDS)-0833, 2021). A site's number counts its element's sites in the structure's order.", "Spin–orbit coupling is left out, which can move the gradients at and beside Te. In our tests it moved some heavy elements' by next to nothing, and Bi's in Bi₂Se₃ by over half.", "The remaining notes are on the crystal's structure and ground state.", "The gap in r²SCAN+rVV10 is typically 20 to 30% too narrow, by our tests.", "With spin–orbit coupling a gap in r²SCAN+rVV10 is usually too narrow, so it needn't be nearer the real one than the gap without."], "caution": "Some of these results are doubtful; see the notes after them.", "values": {"sites": {"Rb": {"Vzz_1e21_V_per_m2": 0.31, "asymmetry": 0.84, "isotope": "87Rb", "quadrupole_coupling_size_MHz": 0.992, "highest_NQR_line_MHz": 0.551}, "Y": {"Vzz_1e21_V_per_m2": 3.6, "asymmetry": 0.09}, "Mg": {"Vzz_1e21_V_per_m2": -0.84, "asymmetry": 0.26, "Vzz_axis": "along c", "isotope": "25Mg", "quadrupole_coupling_size_MHz": 4.03, "highest_NQR_line_MHz": 1.19}, "Te1": {"Vzz_1e21_V_per_m2": 3.07, "asymmetry": 0.56}, "Te2": {"Vzz_1e21_V_per_m2": 8.51, "asymmetry": 0.34}}}, "structure": {"cell": {"a": 4.492, "b": 15.985, "c": 11.787}, "sites": [["Rb", "4c", 0, 0.2526, 0.25], ["Y", "4a", 0, 0, 0], ["Mg", "4c", 0, 0.5376, 0.25], ["Te", "4c", 0, 0.933, 0.25], ["Te", "8f", 0, 0.3713, 0.5525]], "relaxed_in": "r²SCAN+rVV10", "starting_structure": "a calculated one from the Alexandria database"}, "ground_state": {"method": "r²SCAN+rVV10", "program": "dft", "energy_above_hull_meV_per_atom": 9, "magnetic_order": "none"}, "notes_on_the_results": {"notes": ["Where the asymmetry is near 1, Vzz's sign and axis say little."]}, "run_times": {"this_property": ["r²SCAN+rVV10 single point with electric field gradients (12 atoms, 120 k-points): 39 s on 4 vCPUs (Intel Xeon)."]}}